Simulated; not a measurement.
{"material": "amorphous Hf₆₃Y₃₇ oxide", "family": "amorphous high-κ oxides", "design": {"base": "Hf", "second": "Y", "second_percent": 37, "third": null, "third_percent": 0, "fourth": null, "fourth_percent": 0, "nitrogen": 0}, "nominal_atomic_percent": {"Hf": 22.38, "O": 64.48, "Y": 13.14}, "method": "One cell of this glass, which learned potentials quenched from the melt and DFT then relaxed. One cell's values scatter about the glass's. Springs kept the hot anions from pairing. So fast a quench leaves more disorder than a real glass has, and the composition may really crystallise or unmix. VASP then calculated the cells in r²SCAN+rVV10 at one k-point, without spin. A cell counts as relaxed if no force is over 0.15 eV/Å. A learned potential proposes how the ions follow a strain or a field, and directions in which it slides are pinned. That can leave one cell's modulus a fifth too high. The moduli are Voigt's averages, an upper bound. Neighbours are counted within 1.32 times the cation's usual distance to its three nearest anions, and their means are over the cations. The mean bond length averages each kind of bond's median. The formation energy is from the elements' crystals and molecules, whose runs had their own cutoff and k-meshes, with no correction. The electrons' responses are plain r²SCAN's. The spectrum is of independent electrons on a finer mesh, with the empty bands raised by HSE06's shift. Tauc's line is fitted where α is 30,000 to 200,000 per cm, and no gap is given where it ends well below the cells' lowest transitions. The index is at 633 nm, from ε∞ in a finite field, with that spectrum's dispersion.", "check_against_measurements": {"summary": "Against measurements on dense films and bulk glasses of oxides and oxynitrides, this method's mean error, and its root-mean-square error in a change, were: density 1% low and 5% (45 cases); Young's modulus 18% low and 21% (29 cases); index 1% high and 3% (34 cases); dielectric constant κ 3% low and 37% (76 cases); Tauc gap 13% low and 23% (31 cases, and 1 with no value). Over amorphous materials of all sorts, they were 1% high and 2% for 50 bond lengths, and 1% high and 13% for 53 coordination numbers. No formation energy or thermal conductivity was compared.", "properties": {"density": {"bar": "met", "least_change_taken_as_resolved": "12%"}, "Young's modulus": {"bar": "missed, with an error in a change of 21% (23% among films), against a bar of 11% and 64% for predicting no change", "least_change_taken_as_resolved": "26%"}, "refractive index": {"bar": "missed, with an error in a change of 4.1% among films, against a bar of 3.5% and 19% for predicting no change", "least_change_taken_as_resolved": "7%"}, "dielectric constant κ": {"bar": "missed, with an error in a change of 37% (45% among films), against a bar of 15% and 90% for predicting no change", "least_change_taken_as_resolved": "57%"}, "Tauc gap": {"bar": "missed, with an error in a change of 23%, against a bar of 9% and 39% for predicting no change", "least_change_taken_as_resolved": "26%"}, "mean bond length": {"bar": "missed, with an error in a change of 2.7% among films, against a bar of 2% and 22% for predicting no change", "least_change_taken_as_resolved": "4%"}, "mean coordination number": {"bar": "missed, with an error in a change of 13% (15% among films), against a bar of 10% and 69% for predicting no change", "least_change_taken_as_resolved": "17%"}}}, "atoms_in_the_cell": {"Hf": 23, "O": 67, "Y": 14}, "density_g_per_cm3": 8.03, "youngs_modulus_gpa": 159.271, "mean_coordination": 6.514, "mean_bond_length_angstrom": 2.187, "formation_energy_ev_per_atom": -3.808, "static_dielectric_constant": 19.513, "refractive_index": 2.064, "tauc_gap_ev": 5.484, "bulk_modulus_gpa": 144.112, "shear_modulus_gpa": 60.522, "electronic_dielectric_constant": 4.137, "hse06_gap_between_levels_at_gamma_ev": 5.328, "failures": [], "structure_from_the_learned_potential": {"cubic_cell_side_angstrom": 10.995, "positions_angstrom": {"Hf": [[7.049, 5.924, 8.91], [2.522, 10.014, 9.466], [9.071, 3.923, 7.363], [1.89, 10.91, 1.666], [1.58, 2.203, 6.877], [1.761, 3.388, 10.099], [2.644, 5.276, 1.517], [8.843, 8.648, 9.127], [6.756, 3.933, 5.347], [4.239, 8.465, 1.803], [4.782, 1.602, 7.6], [4.25, 1.903, 2.186], [0.115, 7.824, 0.524], [3.889, 4.833, 7.587], [7.945, 0.697, 7.675], [7.79, 2.456, 1.611], [10.954, 9.93, 6.479], [10.388, 1.07, 9.81], [0.542, 3.063, 2.072], [0.434, 4.896, 5.17], [5.522, 7.44, 4.551], [0.404, 6.511, 8.463], [5.92, 5.19, 2.132]], "O": [[10.232, 8.165, 7.58], [1.761, 4.481, 3.268], [5.821, 9.267, 0.7], [3.2, 9.022, 0.118], [2.418, 2.834, 1.032], [6.032, 0.201, 6.594], [3.2, 1.115, 6.358], [4.028, 0.308, 9.031], [8.491, 4.989, 5.198], [0.777, 4.786, 0.86], [7.078, 8.399, 5.414], [6.401, 1.63, 8.781], [7.242, 10.032, 8.856], [1.721, 9.399, 5.325], [5.474, 9.052, 3.307], [7.06, 6.688, 2.877], [0.373, 9.34, 1.893], [4.668, 6.496, 0.952], [2.627, 1.173, 3.177], [0.391, 4.628, 9.177], [7.124, 3.603, 3.246], [7.641, 7.473, 7.744], [8.808, 10.929, 5.954], [9.676, 6.655, 1.407], [7.281, 4.547, 0.849], [7.441, 7.385, 10.208], [5.253, 0.923, 3.65], [10.258, 8.86, 4.963], [4.022, 8.609, 8.493], [8.534, 4.628, 9.18], [9.714, 10.569, 8.473], [2.951, 4.989, 10.528], [5.082, 5.672, 8.95], [0.49, 0.804, 5.877], [9.24, 2.131, 8.451], [3.729, 0.462, 0.866], [10.544, 3.544, 3.854], [0.238, 1.055, 2.339], [0.042, 2.599, 10.94], [2.423, 6.198, 8.065], [10.358, 5.646, 6.88], [9.422, 9.164, 0.048], [7.126, 4.786, 7.184], [3.265, 3.053, 8.456], [8.01, 2.459, 6.176], [1.799, 6.488, 5.221], [1.521, 9.645, 7.824], [1.777, 7.095, 1.599], [2.236, 4.037, 6.127], [10.019, 6.908, 9.857], [3.911, 6.872, 3.3], [8.381, 1.171, 3.109], [8.235, 9.473, 2.783], [10.443, 6.358, 4.149], [4.262, 4.037, 2.456], [4.476, 8.9, 5.679], [10.762, 3.21, 6.36], [1.026, 10.88, 10.661], [9.516, 3.547, 1.655], [8.779, 1.11, 0.231], [4.411, 6.313, 6.218], [4.982, 3.408, 6.394], [2.797, 9.513, 2.832], [5.978, 1.86, 0.984], [5.685, 5.315, 4.34], [1.049, 1.801, 8.738], [1.358, 7.827, 9.841]], "Y": [[9.75, 1.719, 4.871], [0.989, 8.047, 3.753], [2.791, 7.985, 6.646], [8.974, 5.214, 3.04], [9.776, 4.844, 10.887], [9.585, 10.69, 1.772], [5.689, 0.165, 10.572], [3.537, 10.728, 4.635], [3.501, 5.0, 4.531], [7.04, 10.516, 4.218], [7.625, 8.095, 1.276], [5.917, 9.034, 7.369], [3.569, 7.043, 9.982], [9.02, 7.276, 5.804]]}}, "structure_relaxed_by_dft": {"cubic_cell_side_angstrom": 10.992, "positions_angstrom": {"Hf": [[7.049, 5.915, 8.902], [2.504, 10.004, 9.463], [9.062, 3.93, 7.337], [1.89, 10.893, 1.657], [1.572, 2.207, 6.884], [1.768, 3.391, 10.098], [2.656, 5.27, 1.521], [8.844, 8.642, 9.128], [6.751, 3.917, 5.338], [4.223, 8.452, 1.813], [4.777, 1.607, 7.596], [4.241, 1.905, 2.175], [0.123, 7.825, 0.52], [3.887, 4.846, 7.585], [7.938, 0.702, 7.679], [7.794, 2.444, 1.591], [10.931, 9.932, 6.473], [10.386, 1.081, 9.8], [0.548, 3.062, 2.072], [0.438, 4.892, 5.173], [5.51, 7.43, 4.553], [0.406, 6.508, 8.453], [5.938, 5.163, 2.125]], "O": [[10.237, 8.167, 7.575], [1.764, 4.484, 3.273], [5.804, 9.255, 0.684], [3.181, 9.034, 0.14], [2.431, 2.845, 1.036], [6.046, 0.21, 6.596], [3.195, 1.125, 6.361], [4.018, 0.31, 9.013], [8.511, 4.946, 5.218], [0.787, 4.781, 0.855], [7.066, 8.381, 5.425], [6.399, 1.645, 8.779], [7.238, 10.026, 8.862], [1.706, 9.405, 5.316], [5.506, 9.012, 3.28], [7.085, 6.649, 2.869], [0.378, 9.332, 1.897], [4.661, 6.485, 0.982], [2.614, 1.182, 3.163], [0.41, 4.628, 9.172], [7.124, 3.613, 3.233], [7.654, 7.477, 7.754], [8.827, 10.916, 5.967], [9.693, 6.652, 1.411], [7.279, 4.513, 0.819], [7.457, 7.364, 10.216], [5.236, 0.918, 3.655], [10.246, 8.849, 4.957], [4.007, 8.616, 8.495], [8.558, 4.649, 9.15], [9.705, 10.562, 8.483], [2.961, 4.988, 10.525], [5.075, 5.688, 8.947], [0.489, 0.811, 5.876], [9.244, 2.135, 8.438], [3.711, 0.47, 0.85], [10.557, 3.534, 3.855], [0.238, 1.055, 2.329], [0.048, 2.602, 10.943], [2.425, 6.207, 8.065], [10.354, 5.645, 6.883], [9.424, 9.157, 0.054], [7.104, 4.8, 7.17], [3.259, 3.064, 8.451], [7.998, 2.444, 6.168], [1.792, 6.487, 5.241], [1.51, 9.67, 7.814], [1.789, 7.095, 1.583], [2.236, 4.037, 6.136], [10.037, 6.906, 9.86], [3.879, 6.877, 3.327], [8.367, 1.173, 3.104], [8.23, 9.475, 2.784], [10.441, 6.35, 4.16], [4.269, 4.031, 2.463], [4.474, 8.922, 5.662], [10.759, 3.21, 6.363], [1.007, 10.872, 10.662], [9.517, 3.54, 1.66], [8.771, 1.115, 0.226], [4.409, 6.328, 6.216], [4.98, 3.415, 6.387], [2.804, 9.516, 2.841], [5.966, 1.849, 0.993], [5.686, 5.315, 4.34], [1.06, 1.789, 8.746], [1.364, 7.855, 9.819]], "Y": [[9.748, 1.714, 4.855], [0.986, 8.033, 3.751], [2.786, 7.999, 6.637], [8.981, 5.214, 3.042], [9.78, 4.837, 10.881], [9.586, 10.681, 1.767], [5.674, 0.16, 10.561], [3.498, 10.743, 4.641], [3.499, 4.991, 4.539], [7.024, 10.509, 4.224], [7.61, 8.094, 1.284], [5.906, 9.035, 7.37], [3.563, 7.045, 9.988], [9.012, 7.268, 5.806]]}}, "run_times": ["melt and quench on the learned potential PET-MAD-S 1.6 (with VASP's single points, to correct its pressure), 6 runs (96 to 104 atoms): 3,754 to 8,834 s each on 4 vCPUs (AMD EPYC, Intel Xeon).", "r²SCAN+rVV10 relaxation in VASP, 6 runs (96 to 104 atoms): 282 to 2,022 s each on 16 vCPUs (AMD EPYC, Intel Xeon).", "r²SCAN response to a field in VASP, 4 runs (96 to 104 atoms): 823 to 2,108 s each on 16 vCPUs (AMD EPYC, Intel Xeon).", "r²SCAN+rVV10 force constants in VASP, 4 runs (96 to 104 atoms): 548 to 1,080 s each on 16 vCPUs (AMD EPYC, Intel Xeon).", "r²SCAN+rVV10 elastic constants in VASP, 6 runs (96 to 104 atoms): 655 to 1,992 s each on 16 vCPUs (AMD EPYC, Intel Xeon).", "HSE06 levels in VASP, 4 runs (96 to 104 atoms): 265 to 337 s each on 16 vCPUs (AMD EPYC, Intel Xeon).", "r²SCAN optical spectrum in VASP, 4 runs (96 to 104 atoms): 811 to 2,467 s each on 16 vCPUs (AMD EPYC)."]}